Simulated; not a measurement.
{"series": "Permittivity and gap: Ruddlesden–Popper Sr₃Ti₂O₇ with 1 La for Sr and 1 M for Ti in 2 formula units, in the lowest arrangement found, stress-free", "what_changes": "M", "about": "These values are gathered from the members' own records, and the series may have further members that aren't given here. A pair of members is compared in the methods that have both. The methods disagree on it if two put it in opposite orders, each by more than any stated margin, and it's otherwise too close to tell if one is within that margin. Signs are counted likewise. A percentage is null where the mean size is within the margin. Agreement between methods doesn't show that they're right.", "quantities": [{"quantity": "1000 over the mean static permittivity", "methods_and_checks": ["DFT in VASP at 0 K, in small ordered cells, from structures that the learned potential PET-MAD proposed. Each functional has its own relaxations. A ferroelectric cell's permittivity is that of one frozen domain. So a dopant or strain that makes it more polar can lower it here, and yet raise it at room temperature, by bringing the Curie point nearer. No such permittivity has a check against measurements. Of the checks against measurements that bear on such cells, r²SCAN+rVV10 passed 2 and missed 3, as the members' records say. It missed the check of changes with doping and alloying. A doped cell is one arrangement in one shape of cell, either of which can decide the sign of a change."], "members": [{"member": "Al", "note": "As the cell repeats, its added La and Al atoms form endless rows of sites under 4 Å apart. By formal charges, its ions' shifts give a polarisation in µC/cm² of 0.3 in r²SCAN+rVV10, 1.1 in PBEsol and 0.1 in the LDA. Its own record lists a doubt.", "r²SCAN+rVV10": 20.7, "PBEsol": 16.6, "LDA": 12.6}, {"member": "Sc", "note": "By formal charges, its ions' shifts give a polarisation in µC/cm² of 11 in r²SCAN+rVV10, 12.2 in PBEsol and 11.3 in the LDA. Its own record lists a doubt.", "r²SCAN+rVV10": 17.2, "PBEsol": 16.7, "LDA": 19.8}], "agreement": {"margin": 0.4, "all methods": {"on_each_member's_sign": {"agree": 2, "disagree": 0}, "on_each_pair's_order": {"agree": 0, "disagree": 1}}, "PBEsol against r²SCAN+rVV10": {"on_each_member's_sign": {"agree": 2, "disagree": 0}, "on_each_pair's_order": {"agree": 0, "disagree": 0, "too_close_to_tell": 1}, "mean_difference": -2.3, "mean_absolute_difference_as_percent_of_the_mean_size": 12.1, "mean_absolute_difference_in_changes_between_members_as_percent_of_their_mean_size": 102.9}, "LDA against r²SCAN+rVV10": {"on_each_member's_sign": {"agree": 2, "disagree": 0}, "on_each_pair's_order": {"agree": 0, "disagree": 1}, "mean_difference": -2.75, "mean_absolute_difference_as_percent_of_the_mean_size": 28.2, "mean_absolute_difference_in_changes_between_members_as_percent_of_their_mean_size": 305.7}}}, {"quantity": "the permittivity between fields of ±1 MV/cm along the most polarisable axis", "methods_and_checks": ["DFT in VASP at 0 K, in small ordered cells, from structures that the learned potential PET-MAD proposed. Each functional has its own relaxations. Of the checks against measurements that bear on such cells, r²SCAN+rVV10 passed none and missed 1, as the members' records say. A doped cell is one arrangement in one shape of cell, either of which can decide the sign of a change."], "members": [{"member": "Al", "note": "As the cell repeats, its added La and Al atoms form endless rows of sites under 4 Å apart. The field switches it in PBEsol. Its own record lists a doubt.", "r²SCAN+rVV10": 56.0, "PBEsol": 79.1, "LDA": 63.5}, {"member": "Sc", "note": "The field switches it in r²SCAN+rVV10. Its own record lists a doubt.", "r²SCAN+rVV10": 101.0, "PBEsol": 82.6, "LDA": 68.6}], "agreement": {"margin": 2.1, "all methods": {"on_each_member's_sign": {"agree": 2, "disagree": 0}, "on_each_pair's_order": {"agree": 1, "disagree": 0}}, "PBEsol against r²SCAN+rVV10": {"on_each_member's_sign": {"agree": 2, "disagree": 0}, "on_each_pair's_order": {"agree": 1, "disagree": 0}, "mean_difference": 2.35, "mean_absolute_difference_as_percent_of_the_mean_size": 26.4, "mean_absolute_difference_in_changes_between_members_as_percent_of_their_mean_size": 92.2}, "LDA against r²SCAN+rVV10": {"on_each_member's_sign": {"agree": 2, "disagree": 0}, "on_each_pair's_order": {"agree": 1, "disagree": 0}, "mean_difference": -12.5, "mean_absolute_difference_as_percent_of_the_mean_size": 25.4, "mean_absolute_difference_in_changes_between_members_as_percent_of_their_mean_size": 88.7}}}, {"quantity": "the gap, in eV", "methods_and_checks": ["DFT in VASP at 0 K, in small ordered cells, from structures that the learned potential PET-MAD proposed. Each functional has its own relaxations, but for the hybrids and any G₀W₀, which are on the r²SCAN+rVV10 structures. Of the checks against measurements that bear on such cells, HSE06 passed 1 and missed none, as the members' records say. A doped cell is one arrangement in one shape of cell, either of which can decide the sign of a change."], "members": [{"member": "Al", "note": "As the cell repeats, its added La and Al atoms form endless rows of sites under 4 Å apart. Its own record lists a doubt.", "r²SCAN+rVV10": 2.39, "PBEsol": 1.99, "LDA": 1.97, "HSE06": 3.53, "dielectric-dependent hybrid": 3.75}, {"member": "Sc", "note": "Its own record lists a doubt.", "r²SCAN+rVV10": 2.15, "PBEsol": 1.82, "LDA": 1.76, "HSE06": 3.27, "dielectric-dependent hybrid": 3.53}], "agreement": {"margin": 0.02, "all methods": {"on_each_member's_sign": {"agree": 2, "disagree": 0}, "on_each_pair's_order": {"agree": 1, "disagree": 0}}, "PBEsol against r²SCAN+rVV10": {"on_each_member's_sign": {"agree": 2, "disagree": 0}, "on_each_pair's_order": {"agree": 1, "disagree": 0}, "mean_difference": -0.365, "mean_absolute_difference_as_percent_of_the_mean_size": 16.1, "mean_absolute_difference_in_changes_between_members_as_percent_of_their_mean_size": 29.2}, "LDA against r²SCAN+rVV10": {"on_each_member's_sign": {"agree": 2, "disagree": 0}, "on_each_pair's_order": {"agree": 1, "disagree": 0}, "mean_difference": -0.405, "mean_absolute_difference_as_percent_of_the_mean_size": 17.8, "mean_absolute_difference_in_changes_between_members_as_percent_of_their_mean_size": 12.5}, "HSE06 against r²SCAN+rVV10": {"on_each_member's_sign": {"agree": 2, "disagree": 0}, "on_each_pair's_order": {"agree": 1, "disagree": 0}, "mean_difference": 1.13, "mean_absolute_difference_as_percent_of_the_mean_size": 49.8, "mean_absolute_difference_in_changes_between_members_as_percent_of_their_mean_size": 8.3}, "dielectric-dependent hybrid against r²SCAN+rVV10": {"on_each_member's_sign": {"agree": 2, "disagree": 0}, "on_each_pair's_order": {"agree": 1, "disagree": 0}, "mean_difference": 1.37, "mean_absolute_difference_as_percent_of_the_mean_size": 60.4, "mean_absolute_difference_in_changes_between_members_as_percent_of_their_mean_size": 8.3}}}]}